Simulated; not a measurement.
{"formula": "Cs4Zn3F10", "space_group": "Cmce", "property": "band gap under pressure", "method": {"name": "r²SCAN, from cells of slightly less and more volume with the shape and atoms relaxed, at 0 K", "program": "dft", "known_error": "In our tests of r²SCAN on nine mostly stiff crystals without moments, the gap's dE/d ln V was on average 1.0 eV from the measured one and its dE/dP 7 meV per GPa, though a soft crystal's error per GPa can be many times that."}, "notes": ["The remaining notes are on the crystal's structure and ground state.", "The gap of a halide in r²SCAN is typically 25 to 35% too narrow, by our tests."], "structure": {"cell": {"a": 6.199, "b": 14.524, "c": 13.796}, "sites": [["Cs", "8f", 0, 0.0446, 0.3612], ["Cs", "8f", 0, 0.2442, 0.1091], ["Zn", "4a", 0, 0, 0], ["Zn", "8f", 0, 0.1208, 0.8444], ["F", "8e", 0.25, 0.3873, 0.25], ["F", "8f", 0, 0.0247, 0.145], ["F", "8f", 0, 0.2467, 0.352], ["F", "16g", 0.2143, 0.0995, 0.9626]], "relaxed_in": "r²SCAN", "starting_structure": "a measured one from the Crystallography Open Database"}, "values": {"gap_slope_with_pressure_meV_per_GPa": 92.0, "gap_slope_with_log_volume_eV": -3.55, "least_direct_gap_slope_with_log_volume_eV": -3.63, "hydrostatic_bulk_modulus_GPa": 38.6}, "ground_state": {"method": "r²SCAN", "program": "dft", "energy_above_hull_meV_per_atom": 0, "band_gap_eV": 5.6, "magnetic_order": "none"}, "notes_on_the_results": {"notes": ["With 2% less and more volume (steps of 0.02 in ln V), and the shape and atoms relaxed, the pressure changes by +0.81 and −0.73 GPa, which is a bulk modulus of 38.6 GPa. Each 1% of volume changes a by 0.33%, b by 0.30% and c by 0.36%.", "The r²SCAN gap changes by +72 meV when squeezed and by −70 meV when stretched, so dE/d ln V is −3.55 eV and dE/dP is 92.0 meV per GPa.", "The least direct gap changes by +74 meV when squeezed and by −71 meV when stretched, so its dE/d ln V is −3.63 eV and its dE/dP is 94.1 meV per GPa."]}, "run_times": {"this_property": ["r²SCAN relaxation in a fixed cell, 6 runs (34 atoms, 80 k-points): from 37 s (2 steps) to 73 s (4 steps) on 16 vCPUs (Intel Xeon), summing to 5.3 min.", "r²SCAN single point with band energies, 3 runs (34 atoms, 16 k-points, bands at 22 k-points): 11 to 18 s each on 16 vCPUs, summing to 46 s.", "Together these used 97 vCPU-minutes."]}}